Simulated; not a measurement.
{"material": "amorphous Zr₅₆Ti₄₄ oxide", "nominal_atomic_percent": {"O": 66.67, "Ti": 14.67, "Zr": 18.67}, "how_its_cells_were_made": "The learned potential PET-MAD-S 1.6 cooled 6 melts of about 102 atoms (starting temperature 3600 to 3900 K) at 79 to 86 K/ps, with its pressure corrected to DFT's, to 45% of their starting temperature, and then to 300 K in a few ps. VASP, in r²SCAN+rVV10 without spin, then relaxed each glass's atoms and volume at 0 K. Springs kept the hot anions from pairing. So fast a quench leaves more disorder than a real glass has, and the composition may really crystallise or unmix.", "cell": "Number 2 of 6. One cell's values scatter about the glass's.", "atoms_in_the_cell": {"O": 68, "Ti": 15, "Zr": 19}, "structure": {"method": "A learned potential's quench, last relaxed in r²SCAN+rVV10 by our DFT code.", "cubic_cell_side_angstrom": 10.656, "positions_angstrom": {"O": [[8.57, 1.81, 8.28], [6.69, 5.68, 0.52], [2.61, 3.64, 8.24], [3.2, 4.24, 5.1], [3.63, 1.77, 6.36], [3.21, 2.84, 3.06], [2.2, 8.06, 3.94], [1.38, 5.85, 0.64], [8.02, 1.49, 5.59], [9.28, 4.36, 0.6], [5.17, 5.69, 3.28], [9.7, 1.48, 0.06], [1.22, 7.39, 6.75], [0.73, 3.44, 10.11], [6.48, 10.19, 5.06], [10.6, 5.0, 2.84], [5.5, 5.08, 5.97], [3.92, 0.06, 4.45], [1.23, 5.88, 8.78], [10.15, 7.66, 1.19], [9.74, 8.66, 8.75], [5.45, 3.41, 1.96], [2.2, 1.12, 0.42], [8.14, 4.24, 5.8], [7.08, 7.85, 9.51], [7.6, 10.65, 9.88], [5.84, 2.72, 4.46], [7.42, 2.53, 0.06], [5.0, 9.42, 10.36], [5.95, 0.34, 7.73], [7.86, 4.48, 3.32], [2.83, 10.61, 8.7], [9.05, 9.54, 4.41], [8.13, 2.11, 2.49], [3.47, 5.94, 7.06], [9.7, 0.08, 6.86], [4.26, 6.63, 10.38], [6.23, 0.63, 1.55], [0.53, 10.0, 10.44], [6.04, 7.53, 5.16], [1.17, 2.21, 5.46], [2.08, 8.7, 1.54], [7.55, 4.06, 8.77], [1.81, 10.17, 6.25], [10.36, 7.32, 3.8], [2.15, 8.17, 9.37], [4.84, 8.34, 7.99], [0.61, 5.18, 5.51], [1.56, 0.18, 3.3], [3.85, 10.58, 1.68], [9.82, 3.09, 4.5], [10.2, 3.9, 7.58], [3.12, 3.58, 0.26], [9.52, 6.22, 8.98], [3.68, 8.01, 5.85], [7.92, 6.9, 3.58], [4.93, 4.74, 8.85], [2.27, 5.56, 3.37], [0.7, 2.67, 2.13], [4.71, 1.79, 9.91], [5.92, 2.84, 7.14], [7.61, 9.02, 7.31], [9.18, 6.6, 6.49], [7.01, 8.56, 1.98], [4.68, 8.52, 2.81], [6.7, 6.36, 7.7], [9.27, 10.39, 1.83], [0.46, 1.51, 8.33]], "Ti": [[6.21, 9.35, 8.77], [5.56, 9.6, 1.47], [8.0, 0.89, 0.98], [8.18, 10.13, 5.79], [6.04, 7.27, 3.4], [2.37, 0.8, 5.23], [6.96, 4.54, 7.07], [5.84, 6.2, 9.69], [8.38, 7.44, 8.03], [5.11, 6.94, 6.59], [0.08, 5.75, 7.36], [8.03, 2.79, 4.16], [4.65, 3.94, 3.68], [0.38, 4.23, 1.08], [3.02, 9.51, 3.17]], "Zr": [[8.96, 8.47, 2.72], [4.12, 2.07, 1.21], [1.18, 6.99, 2.43], [1.33, 3.69, 3.94], [9.41, 3.3, 9.42], [9.29, 5.62, 4.45], [9.7, 0.05, 9.0], [2.2, 1.94, 9.18], [2.96, 5.18, 9.75], [0.27, 7.5, 9.97], [5.52, 1.07, 5.73], [0.47, 0.66, 1.53], [2.83, 9.75, 10.54], [2.37, 6.45, 5.31], [9.94, 2.11, 6.48], [7.34, 4.08, 1.43], [6.48, 1.96, 8.94], [4.05, 3.86, 6.9], [2.65, 8.78, 7.44]]}}, "density": {"method": "The volume that VASP's r²SCAN+rVV10 gave after the learned potential's quench.", "known_error": "It was 4% from the measured density (root mean square) in 45 oxide glasses and dense films.", "g_per_cm3": 4.86}, "thermal_conductivity": {"method": "Calculated by the harmonic theory of Allen and Feldman, in r²SCAN+rVV10 without spin, by our plane-wave PAW DFT code. That relaxed the cell's atoms again at its volume, to 0.003 eV/Å, and found its force constants by perturbation theory, at 500 eV and Γ. They were interpolated to 4×4×4 wavevectors, with the long-ranged forces of the Born charges. A mode's diffusivity sums its couplings to the others by the heat flux, and we gave that sum's delta function a Gaussian's standard deviation of 1.2 meV, which is four spacings of the lower half of the modes. The modes have Bose–Einstein statistics, and the structure is frozen at every temperature. Anharmonicity, the long free paths of sound waves, any electrons' heat and a film's interfaces are left out.", "known_error": "It usually reads low, and it failed its check on films. For about 55 bulk oxide glasses at room temperature, it gave a median 0.8 of the measured value, and 0.65 to 1.1 for eight in ten. About a quarter of those were measured as diffusivities, which we multiplied by our own heat capacities. For 19 oxide and nitride films the median was 0.8 too, but that range was 0.5 to 1.6, and it predicted the changes between one laboratory's films no better than assuming none. In–Zn and In–Ga–Zn oxides read 0.45 to 0.75, and no oxide of Hf or Zr could be checked. Other temperatures are nearly unchecked, and the cold values can be much lower still, as Si₃N₄'s was at 100 K.", "at_300_k_w_per_m_k": 1.06, "along_x_y_and_z_at_300_k_w_per_m_k": [1.03, 1.12, 1.04], "by_temperature_w_per_m_k": {"100 K": 0.478, "150 K": 0.701, "200 K": 0.865, "250 K": 0.982, "300 K": 1.06, "400 K": 1.17, "500 K": 1.23, "600 K": 1.26}}, "dielectric_response": {"method": "Perturbation theory in r²SCAN+rVV10 by our DFT code, on a shifted 2×2×2 mesh, with the ions' part from the harmonic modes at Γ. One soft mode can dominate that part in a cell.", "known_error": "These weren't themselves checked against measurements. In 356 oxide cells both constants were a median 2% above those of a method in VASP, whose static constant erred by about 25% against measured oxides. That one was 1.6 to 1.8 times too high for five of nine films with much La or Zr, and only 0.4 to 0.6 of the four highest measured constants, those of Nb₂O₅, SrTa₂O₆, LaLuO₃ and a bismuth borate.", "electronic_dielectric_constant": 5.11, "static_dielectric_constant": 25.7, "mean_born_charges_e": {"O": -2.6, "Ti": 5.04, "Zr": 5.34}}, "run_times": ["r²SCAN+rVV10 relaxation, perturbation theory with a field and Allen–Feldman sums in our DFT code (102 atoms): 557 s on 16 vCPUs (AMD EPYC)."]}